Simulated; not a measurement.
{"formula": "Li3RuCl8", "space_group": "C222", "property": "relaxed structure and formation energy", "method": {"name": "r²SCAN", "program": "dft", "known_error": "On oxides and halides in our tests, it missed measured formation enthalpies by 0.07 eV per atom and volumes by 1% on average. Its competing phases and elements may have used any of our builds. Put on one zero, their energies agreed within 0.13 meV per atom in nine of ten, but about one magnetic run in fifty ended in another state."}, "notes": ["A learned potential took the relaxation's first steps, and DFT finished it. No distortion of lower symmetry was looked for, except any that an order of spins or orbitals brings, so the crystal may be unstable against one.", "The hull is built from a list of measured and predicted phases of these elements, in the same method. Most of those were relaxed by a learned potential and then loosely by DFT, which in a few left the potential's cell as it was.", "In our tests the cohesive energies of 22 transition metals missed by 0.4 eV per atom on average, and a compound carries its elements' errors in proportion.", "A label such as Li1 counts that element's sites, in the structure's order.", "The formation energy is relative to bcc Li, hcp Ru and Cl₂ molecules.", "Our list of phases has no other structure of this formula, so none was compared.", "Its gap is called direct or indirect in the zone of the magnetic cell, which is twice as large as the crystal's primitive cell and folds its bands.", "The calculation leaves out spin–orbit coupling, which is strong on Ru, and can change or remove the moments, and with them the order and any gap.", "r²SCAN can choose the wrong magnetic order, or give one to a crystal that really has none."], "caution": "Some of these results are doubtful; see the notes after them.", "structure": {"cell": {"a": 7.389, "b": 9.924, "c": 7.392}, "sites": [["Li", "2a", 0, 0, 0], ["Li", "4k", 0.25, 0.25, 0.8112], ["Ru", "2d", 0, 0, 0.5], ["Cl", "4g", 0, 0.2412, 0], ["Cl", "4h", 0, 0.2306, 0.5], ["Cl", "8l", 0.2241, 0.0026, 0.7212]], "relaxed_in": "r²SCAN", "before_relaxation": {"source": "a calculated one from the Alexandria database", "space_group": "C222", "cell": {"a": 7.514, "b": 10.221, "c": 7.477}, "sites": [["Li", "2a", 0, 0, 0], ["Li", "4k", 0.25, 0.25, 0.8102], ["Ru", "2d", 0, 0, 0.5], ["Cl", "4g", 0, 0.2355, 0], ["Cl", "4h", 0, 0.2256, 0.5], ["Cl", "8l", 0.2211, 0.0052, 0.7208]]}}, "values": {"formation_energy_eV_per_atom": -1.309, "energy_above_hull_meV_per_atom": 48, "cohesive_energy_eV_per_atom": 3.09, "band_gap_eV": 0.31, "gap_is_direct": true, "least_direct_gap_eV": 0.31, "density_g_per_cm3": 2.48, "volume_Å3_per_atom": 22.58, "magnetic_order": "antiferromagnetic", "kind_of_order_is_decided_in_this_method": true, "net_moment_μB_per_formula_unit": 0.0, "dimensions_of_bonding": 3, "is_polar": false, "nearest_neighbours_Å": {"Ru–Cl": 2.29, "Li–Cl": 2.32}, "neighbours": {"Li1": "6 Cl (2 at 2.39 and 4 at 2.64 Å) [LiCl₆ octahedron, uneven bonds, angles 78 to 102°]", "Li2": "6 Cl (2 at 2.32, 2 at 2.55 and 2 at 2.96 Å) [LiCl₆ octahedron, uneven bonds, angles 72 to 106°]", "Ru": "6 Cl (2 at 2.29 and 4 at 2.33 Å) [RuCl₆ octahedron]", "Cl1": "3 Li (2 at 2.32 and 1 at 2.39 Å)", "Cl2": "1 Ru at 2.29 Å and 2 Li at 2.96 Å", "Cl3": "1 Ru at 2.33 Å and 2 Li at 2.55 and 2.64 Å"}, "shortest_distances_of_other_pairs_Å": {"Li–Li": 3.39, "Li–Ru": 3.7}, "lowest_mixture_of_other_formulas": [{"formula": "Li2RuCl6", "space_group": "P-31c", "share_of_atoms": 0.75, "formation_energy_eV_per_atom": -1.337, "structure_is_by_analogy": true}, {"formula": "LiCl", "space_group": "Fm-3m", "share_of_atoms": 0.167, "formation_energy_eV_per_atom": -2.071, "structure_is_from": "the Materials Project"}, {"formula": "Cl2", "space_group": "Cmce", "share_of_atoms": 0.083, "formation_energy_eV_per_atom": -0.108, "structure_is_from": "the Materials Project"}], "energy_above_that_mixture_meV_per_atom": 48}, "notes_on_the_results": {"notes": ["Through its 6 Cl, Li1 shares edges with 4 Li and 2 Ru. Through its 6 Cl, Li2 shares edges with 2 Li and 2 Ru, and corners with 4 Li (Li–Cl–Li 173 to 176°). Through its 6 Cl, Ru shares edges with 6 Li.", "Without a U, the gap in r²SCAN of a compound with moments on an open d shell can be several times too narrow."]}, "run_times": {"relaxation_and_ground_state": ["The learned potential PET-MAD, first guess at the structure, which DFT may not use (12 atoms): 11 s on 4 vCPUs (Intel Xeon).", "r²SCAN single point, 6 runs (12 atoms): from 14 s (72 k-points, light settings) to 52 s (144 k-points, spin-polarised) on 4 vCPUs (Intel Xeon), summing to 3.2 min.", "r²SCAN single point, 7 runs (spin-polarised): from 7 s (24 atoms, 36 k-points, light settings) to 24 s (12 atoms, 6×6×6 k-mesh) on 16 vCPUs (Intel Xeon), summing to 1.8 min.", "r²SCAN relaxation (12 atoms, 72 k-points, spin-polarised, 7 steps): 9 s on 16 vCPUs (AMD EPYC).", "r²SCAN single point with band energies, 2 runs (24 atoms, 72 k-points, spin-polarised): 46 s (bands at 34 k-points) and 55 s (bands at 66 k-points) on 16 vCPUs (Intel Xeon).", "Together these used 72 vCPU-minutes."]}}